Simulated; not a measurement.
{"material": "amorphous Al₆₉La₃₁ oxide", "family": "silicate glasses and oxynitrides", "design": {"base": "Al", "second": "La", "second_percent": 31, "third": null, "third_percent": 0, "fourth": null, "fourth_percent": 0, "nitrogen": 0}, "nominal_atomic_percent": {"Al": 27.6, "La": 12.4, "O": 60.0}, "method": "One cell of this glass, which learned potentials quenched from the melt and DFT then relaxed. One cell's values scatter about the glass's. Springs kept the hot anions from pairing. So fast a quench leaves more disorder than a real glass has, and the composition may really crystallise or unmix. VASP then calculated the cells in r²SCAN+rVV10 at one k-point, without spin. A cell counts as relaxed if no force is over 0.15 eV/Å. A learned potential proposes how the ions follow a strain or a field, and directions in which it slides are pinned. That can leave one cell's modulus a fifth too high. The moduli are Voigt's averages, an upper bound. Neighbours are counted within 1.32 times the cation's usual distance to its three nearest anions, and their means are over the cations. The mean bond length averages each kind of bond's median. The formation energy is from the elements' crystals and molecules, whose runs had their own cutoff and k-meshes, with no correction. The electrons' responses are plain r²SCAN's. The spectrum is of independent electrons on a finer mesh, with the empty bands raised by HSE06's shift. Tauc's line is fitted where α is 30,000 to 200,000 per cm, and no gap is given where it ends well below the cells' lowest transitions. The index is at 633 nm, from ε∞ in a finite field, with that spectrum's dispersion.", "check_against_measurements": {"summary": "Against measurements on dense films and bulk glasses of oxides and oxynitrides, this method's mean error, and its root-mean-square error in a change, were: density 1% low and 5% (45 cases); Young's modulus 18% low and 21% (29 cases); index 1% high and 3% (34 cases); dielectric constant κ 3% low and 37% (76 cases); Tauc gap 13% low and 23% (31 cases, and 1 with no value). Over amorphous materials of all sorts, they were 1% high and 2% for 50 bond lengths, and 1% high and 13% for 53 coordination numbers. No formation energy or thermal conductivity was compared.", "properties": {"density": {"bar": "met", "least_change_taken_as_resolved": "12%"}, "Young's modulus": {"bar": "missed, with an error in a change of 21% (23% among films), against a bar of 11% and 64% for predicting no change", "least_change_taken_as_resolved": "26%"}, "refractive index": {"bar": "missed, with an error in a change of 4.1% among films, against a bar of 3.5% and 19% for predicting no change", "least_change_taken_as_resolved": "7%"}, "dielectric constant κ": {"bar": "missed, with an error in a change of 37% (45% among films), against a bar of 15% and 90% for predicting no change", "least_change_taken_as_resolved": "45%"}, "Tauc gap": {"bar": "missed, with an error in a change of 23%, against a bar of 9% and 39% for predicting no change", "least_change_taken_as_resolved": "26%"}, "mean bond length": {"bar": "missed, with an error in a change of 2.7% among films, against a bar of 2% and 22% for predicting no change", "least_change_taken_as_resolved": "4%"}, "mean coordination number": {"bar": "missed, with an error in a change of 13% (15% among films), against a bar of 10% and 69% for predicting no change", "least_change_taken_as_resolved": "17%"}}}, "atoms_in_the_cell": {"Al": 28, "La": 12, "O": 60}, "density_g_per_cm3": 4.382, "youngs_modulus_gpa": 113.095, "mean_coordination": 5.15, "mean_bond_length_angstrom": 2.086, "formation_energy_ev_per_atom": -3.408, "static_dielectric_constant": 16.102, "refractive_index": 1.815, "tauc_gap_ev": 5.972, "bulk_modulus_gpa": 103.255, "shear_modulus_gpa": 42.922, "electronic_dielectric_constant": 3.231, "hse06_gap_between_levels_at_gamma_ev": 5.585, "failures": [], "structure_from_the_learned_potential": {"cubic_cell_side_angstrom": 10.872, "positions_angstrom": {"Al": [[4.592, 10.684, 8.871], [10.717, 10.089, 8.121], [3.768, 10.122, 1.174], [3.944, 4.181, 2.014], [1.876, 6.498, 10.391], [3.701, 4.172, 5.371], [6.551, 5.317, 4.792], [9.623, 2.175, 8.343], [6.448, 8.789, 10.404], [7.771, 9.488, 7.267], [7.492, 1.994, 6.48], [3.843, 4.826, 8.671], [6.371, 8.073, 3.168], [7.35, 0.411, 9.403], [8.182, 10.357, 1.56], [4.739, 1.531, 6.184], [5.019, 2.777, 10.188], [4.163, 7.414, 1.481], [2.28, 8.936, 3.823], [3.5, 7.798, 9.053], [10.189, 4.711, 9.541], [10.655, 5.511, 1.544], [4.524, 10.424, 3.928], [2.153, 6.024, 3.594], [8.147, 7.245, 5.844], [1.716, 0.184, 10.482], [0.423, 10.44, 2.176], [1.948, 3.361, 10.705]], "La": [[9.652, 7.862, 3.359], [0.726, 7.047, 6.818], [9.647, 8.082, 10.362], [9.799, 2.295, 0.882], [6.352, 2.095, 3.318], [7.323, 5.241, 1.227], [9.613, 3.987, 4.748], [1.927, 2.292, 7.518], [7.244, 5.427, 8.423], [10.177, 0.267, 5.186], [4.727, 7.773, 6.246], [2.121, 2.116, 3.582]], "O": [[5.966, 2.774, 6.169], [0.287, 4.347, 0.162], [7.0, 7.819, 7.118], [2.477, 3.339, 1.533], [5.273, 3.568, 0.961], [7.678, 5.426, 6.144], [8.494, 3.087, 7.382], [0.012, 1.112, 2.848], [4.034, 0.885, 7.61], [5.804, 1.249, 9.765], [4.358, 3.511, 3.584], [3.403, 7.329, 10.758], [8.574, 4.38, 10.231], [0.59, 9.359, 3.557], [0.475, 9.284, 6.7], [7.224, 7.227, 10.223], [4.905, 5.533, 5.332], [9.725, 4.122, 2.371], [9.122, 9.359, 8.411], [3.107, 4.363, 7.148], [7.185, 7.001, 4.313], [9.987, 6.229, 8.693], [10.86, 3.439, 8.535], [5.49, 0.522, 4.974], [4.441, 6.497, 8.305], [3.317, 2.367, 5.585], [7.612, 9.141, 2.644], [6.237, 9.776, 8.888], [5.44, 4.177, 9.171], [3.918, 9.131, 8.071], [2.865, 10.442, 4.476], [8.798, 1.421, 9.704], [8.364, 1.838, 4.933], [5.156, 8.811, 4.157], [4.561, 0.34, 2.356], [5.764, 6.862, 2.051], [7.97, 1.163, 1.89], [2.408, 7.426, 4.732], [8.563, 9.097, 5.648], [5.123, 8.973, 0.672], [7.221, 4.296, 3.562], [1.022, 1.791, 10.495], [0.513, 6.158, 3.034], [7.529, 0.439, 7.404], [3.206, 8.689, 2.307], [1.802, 7.341, 8.827], [9.879, 9.781, 1.423], [3.32, 2.697, 9.68], [1.914, 10.657, 1.33], [3.348, 5.893, 2.234], [0.418, 2.353, 5.305], [2.52, 4.949, 9.921], [0.637, 9.976, 9.656], [2.156, 4.601, 4.572], [0.551, 6.866, 0.507], [9.14, 6.598, 1.489], [9.792, 6.64, 5.409], [7.693, 10.011, 10.798], [10.587, 0.891, 7.556], [3.454, 10.665, 10.291]]}}, "structure_relaxed_by_dft": {"cubic_cell_side_angstrom": 10.863, "positions_angstrom": {"Al": [[4.595, 10.675, 8.866], [10.713, 10.087, 8.118], [3.771, 10.124, 1.173], [3.937, 4.175, 2.024], [1.862, 6.483, 10.386], [3.709, 4.16, 5.363], [6.547, 5.324, 4.754], [9.62, 2.178, 8.34], [6.436, 8.774, 10.383], [7.752, 9.479, 7.26], [7.48, 2.004, 6.479], [3.845, 4.808, 8.672], [6.366, 8.078, 3.168], [7.352, 0.404, 9.387], [8.174, 10.35, 1.54], [4.737, 1.534, 6.187], [5.014, 2.758, 10.187], [4.145, 7.412, 1.48], [2.277, 8.935, 3.831], [3.488, 7.784, 9.049], [10.181, 4.712, 9.537], [10.646, 5.501, 1.556], [4.528, 10.427, 3.931], [2.153, 6.02, 3.606], [8.14, 7.242, 5.834], [1.726, 0.183, 10.476], [0.428, 10.419, 2.173], [1.945, 3.354, 10.7]], "La": [[9.638, 7.852, 3.35], [0.723, 7.068, 6.802], [9.632, 8.073, 10.35], [9.802, 2.293, 0.892], [6.348, 2.09, 3.297], [7.271, 5.258, 1.181], [9.607, 3.983, 4.752], [1.935, 2.292, 7.505], [7.247, 5.405, 8.394], [10.144, 0.273, 5.184], [4.702, 7.754, 6.243], [2.108, 2.106, 3.581]], "O": [[5.953, 2.789, 6.185], [0.291, 4.355, 0.165], [6.995, 7.803, 7.109], [2.47, 3.334, 1.541], [5.265, 3.553, 0.974], [7.674, 5.415, 6.11], [8.494, 3.095, 7.374], [0.004, 1.093, 2.857], [4.031, 0.881, 7.606], [5.803, 1.237, 9.756], [4.352, 3.511, 3.596], [3.39, 7.311, 10.752], [8.57, 4.368, 10.227], [0.585, 9.343, 3.558], [0.485, 9.294, 6.69], [7.212, 7.204, 10.216], [4.908, 5.534, 5.324], [9.782, 4.087, 2.395], [9.117, 9.356, 8.393], [3.13, 4.341, 7.141], [7.199, 6.999, 4.289], [9.952, 6.227, 8.681], [10.857, 3.441, 8.537], [5.495, 0.541, 4.969], [4.426, 6.479, 8.297], [3.315, 2.356, 5.576], [7.602, 9.151, 2.64], [6.243, 9.766, 8.863], [5.441, 4.173, 9.191], [3.921, 9.12, 8.075], [2.863, 10.45, 4.464], [8.793, 1.416, 9.694], [8.346, 1.845, 4.929], [5.161, 8.815, 4.171], [4.57, 0.347, 2.356], [5.744, 6.869, 2.056], [7.959, 1.169, 1.864], [2.417, 7.425, 4.742], [8.551, 9.094, 5.638], [5.112, 8.967, 0.659], [7.205, 4.304, 3.515], [1.02, 1.788, 10.494], [0.517, 6.171, 3.036], [7.528, 0.446, 7.392], [3.203, 8.689, 2.314], [1.791, 7.321, 8.82], [9.869, 9.777, 1.415], [3.318, 2.689, 9.675], [1.922, 10.653, 1.337], [3.34, 5.884, 2.239], [0.412, 2.351, 5.308], [2.516, 4.937, 9.915], [0.647, 9.961, 9.65], [2.154, 4.598, 4.583], [0.536, 6.863, 0.509], [9.122, 6.558, 1.502], [9.785, 6.638, 5.404], [7.688, 9.99, 10.774], [10.578, 0.894, 7.553], [3.461, 10.662, 10.288]]}}, "run_times": ["melt and quench on the learned potential PET-MAD-S 1.6 (with VASP's single points, to correct its pressure), 6 runs (100 atoms): 3,634 to 6,560 s each on 4 vCPUs (AMD EPYC, Intel Xeon).", "r²SCAN+rVV10 relaxation in VASP, 6 runs (100 atoms): 495 to 1,492 s each on 16 vCPUs (AMD EPYC).", "r²SCAN response to a field in VASP, 4 runs (100 atoms): 1,449 to 2,441 s each on 16 vCPUs (AMD EPYC).", "r²SCAN+rVV10 force constants in VASP, 4 runs (100 atoms): 906 to 1,030 s each on 16 vCPUs (AMD EPYC).", "r²SCAN+rVV10 elastic constants in VASP, 6 runs (100 atoms): 1,264 to 2,963 s each on 16 vCPUs (AMD EPYC, Intel Xeon).", "HSE06 levels in VASP, 4 runs (100 atoms): 144 to 316 s each on 16 vCPUs (AMD EPYC, Intel Xeon).", "r²SCAN optical spectrum in VASP, 4 runs (100 atoms): 714 to 884 s each on 16 vCPUs (AMD EPYC, Intel Xeon)."]}